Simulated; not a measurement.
{"material": "amorphous SiO₂/largely crystalline HfO₂ with an oxide layer of 75% Ca and 25% P", "family": "dipole layers between amorphous silica and largely crystalline hafnia", "design": {"dopant": "P", "codopant": "Ca", "share": 75}, "added_cations_1e14_per_cm2": {"Ca": 5.44, "P": 1.81}, "method": "Learned potentials made this structure. NEP89 quenched the two films, and PET-MAD relaxed them, and then, with every mass set to 25 u, melted the middle of the stack at 5000 K, held it at 3200 K for 4.5 ps, cooled it to 1400 K in 9 ps and then to 100 K, and relaxed it. r²SCAN at 500 eV (PAW, Γ point, dipole correction) then relaxed it for up to 12 steps, towards 0.12 eV/Å. Atoms tagged 0 stayed where the potentials put them, and those tagged 2 moved as one body. The undoped stacks' and crystalline oxides' values were calculated beforehand in the DFT code, with the same PAW files. A threshold shift is the vacuum step of a blank, which is the same stack with a layer of HfO₂, less this stack's. In trials with P alone, no chain of bonds joined the silica to the hafnia in 3 of 16 cells. The shift of such a cell is that of two separate faces with the oxide between them, and not of a bonded gate stack.", "check_against_measurements": "This method missed its check: for six elements, differences between mean shifts were 0.32 V off, where 0.25 was allowed and predicting no change gives 0.44. That supports a large change's direction, and not its size. The other quantities are unchecked. No measured shift was compared for Ca. No measured shift was compared for P.", "limits": "There is no silicon channel, gate metal or fixed charge, and the layer was put at the interface by hand. The potentials have no explicit long-range electrostatics. PET-MAD's energies favour large dipoles more than r²SCAN's do, so it probably exaggerates differences between layers. The slab's free faces can set its gap. The melt's height is fixed by an assumed volume for each oxide, which the added thickness mostly repeats.", "note": "This is one small glass. Its step scatters from glass to glass by 0.6 to 1.2 V, depending on the layer, so only the mean of many is a prediction. A state's shares are as the DFT code divides it among the atoms, and another division would give other shares.", "zero_of_the_shifts": "The blank only adds HfO₂ to HfO₂, which should shift nothing, yet its vacuum step lies 0.26 ± 0.05 V from that of the stack with no layer, for an unknown cause. So the zero of these shifts is unsure by about that much, and those from the blank were mostly more negative than the measured ones.", "threshold_shift_of_all_cells_V": {"mean": -0.69, "standard_error": 0.088, "cells": 128, "mean_from_the_stack_with_no_layer": -0.425}, "r2SCAN": {"vacuum_step_hafnia_less_silica_eV": 0.379, "slab_gap_eV": 3.415, "highest_filled_state_shares": {"Si": 0.0, "O": 0.95, "Hf": 0.02, "Ca": 0.01, "P": 0.02}, "lowest_empty_state_shares": {"Si": 0.29, "O": 0.67, "Hf": 0.0, "Ca": 0.03, "P": 0.0}, "threshold_shift_V": -2.296, "largest_force_left_eV_per_angstrom": 0.27, "dopants": {"Ca": {"effective_coordination_number": 4.84, "oxygen_bond_angstrom": 2.338, "share_of_its_oxygens_on_Si": 0.37, "share_of_its_oxygens_on_Hf": 0.7}, "P": {"effective_coordination_number": 3.83, "oxygen_bond_angstrom": 1.538, "share_of_its_oxygens_on_Si": 0.25, "share_of_its_oxygens_on_Hf": 0.25}}, "Si_O_Si_bridges": 44, "oxygens_on_one_Si": 8, "O_O_bonds": 0}, "structure_from_the_learned_potentials": {"cell_angstrom": [10.5, 10.5, 29.0], "elements": "Si Si O O Si O Si O O O O O Si O O O Si O O O O Si O O Si O O O O O Si O O O O O O Si O O Si O O O Si O O O O O O Si O Si O O O Si O Si Si O Si Si Si Si Si O Si O Si O O O O Hf O Hf O O Hf O O Hf Hf Hf O Hf Hf O Hf O O O O O O O O Hf Hf O O O Hf Hf O Hf O O O O O Hf O O Hf Hf O O O Hf O O O O O Hf O O O Hf Hf O O O O Hf Hf Hf O O O O Ca Ca Ca O Ca O O O P O O O Ca O O O P O Ca", "tags": "1110110010101001010011110011100110001110111001110010000001111010000001102221222211111211211112222121222122122211211222111121112111222122112121211111111111111111111", "positions_angstrom": [[9.896, 7.692, 11.592], [9.959, 4.715, 11.518], [9.508, 7.569, 10.029], [8.092, 8.083, 7.775], [0.181, 2.666, 9.165], [8.594, 7.821, 12.502], [3.524, 4.917, 7.801], [3.116, 3.634, 6.856], [1.599, 9.589, 9.749], [4.098, 6.416, 5.309], [5.162, 1.889, 12.293], [0.769, 2.7, 5.88], [0.2, 10.16, 10.409], [2.774, 8.664, 6.279], [2.64, 6.227, 7.442], [7.831, 1.771, 9.604], [5.498, 5.743, 5.941], [0.064, 3.964, 10.167], [1.29, 6.825, 5.353], [4.812, 10.078, 5.873], [4.218, 8.446, 10.422], [4.396, 4.8, 10.691], [0.092, 6.215, 11.844], [3.684, 0.34, 10.849], [6.309, 0.128, 6.067], [5.06, 5.32, 7.448], [7.302, 6.334, 14.325], [5.973, 8.014, 12.733], [3.465, 4.746, 9.391], [6.863, 2.955, 7.51], [2.055, 2.389, 6.836], [5.277, 1.874, 9.508], [4.408, 6.166, 11.566], [10.346, 6.828, 7.694], [1.585, 2.335, 8.394], [8.13, 5.674, 8.788], [6.425, 5.291, 16.716], [8.036, 0.653, 10.794], [6.478, 0.066, 10.976], [6.619, 6.899, 5.885], [8.456, 9.874, 15.875], [9.074, 10.066, 10.12], [6.558, 7.011, 10.403], [3.594, 10.123, 8.308], [2.75, 7.057, 6.048], [8.298, 4.976, 11.276], [5.984, 4.489, 10.34], [7.845, 8.877, 14.731], [6.418, 1.572, 5.308], [9.166, 7.465, 5.453], [8.529, 1.321, 12.163], [3.431, 10.082, 6.702], [10.021, 4.987, 5.943], [7.791, 7.989, 6.168], [2.642, 0.963, 6.338], [6.151, 4.342, 5.334], [6.517, 0.387, 7.652], [5.286, 7.532, 11.309], [0.226, 9.13, 11.745], [3.246, 9.66, 9.817], [5.144, 1.011, 10.89], [9.66, 3.036, 7.863], [7.236, 5.544, 10.148], [9.029, 7.041, 8.614], [10.364, 6.546, 6.083], [6.956, 3.012, 5.877], [6.589, 1.735, 8.538], [8.534, 3.008, 5.481], [9.867, 3.431, 6.288], [10.008, 3.762, 12.783], [7.417, 7.773, 13.611], [7.341, 9.453, 5.615], [5.9, 7.369, 23.686], [8.292, 9.118, 21.679], [3.092, 0.368, 23.633], [5.614, 4.098, 18.344], [5.571, 2.119, 21.875], [9.709, 0.365, 22.164], [5.899, 0.37, 23.686], [3.043, 9.12, 21.676], [0.324, 7.458, 17.976], [6.347, 6.08, 19.174], [1.085, 9.309, 18.502], [3.073, 2.293, 19.447], [8.403, 2.197, 16.279], [7.044, 9.118, 23.263], [9.452, 0.359, 20.073], [8.119, 2.059, 19.548], [4.458, 7.369, 22.159], [1.958, 7.5, 16.663], [2.778, 9.016, 19.574], [9.49, 1.92, 17.984], [4.021, 5.522, 17.952], [5.571, 5.618, 21.874], [3.042, 2.12, 21.677], [0.65, 0.366, 23.689], [3.042, 5.622, 21.677], [6.963, 3.748, 19.882], [8.34, 3.87, 23.638], [8.108, 5.478, 19.65], [1.796, 5.616, 23.264], [5.9, 3.87, 23.688], [0.32, 9.118, 21.876], [6.722, 8.62, 18.296], [7.045, 5.618, 23.264], [1.795, 2.117, 23.264], [10.077, 3.696, 16.127], [7.044, 2.118, 23.264], [0.65, 3.867, 23.692], [3.091, 3.869, 23.632], [9.543, 3.775, 20.039], [4.127, 7.361, 19.98], [8.292, 2.12, 21.68], [5.164, 7.392, 18.105], [4.021, 9.093, 18.086], [3.092, 7.369, 23.635], [9.708, 7.366, 22.164], [4.459, 3.87, 22.16], [3.672, 0.402, 19.972], [4.251, 3.971, 20.05], [1.642, 2.122, 18.011], [2.724, 5.565, 19.512], [0.32, 5.617, 21.877], [1.707, 3.849, 19.812], [1.107, 5.446, 17.926], [9.234, 7.405, 19.622], [0.319, 2.117, 21.879], [0.235, 3.634, 18.313], [2.888, 6.678, 14.563], [1.578, 7.223, 19.654], [0.652, 7.367, 23.689], [1.797, 9.116, 23.263], [9.708, 3.866, 22.165], [4.462, 2.439, 18.017], [8.341, 7.369, 23.639], [8.341, 0.367, 23.637], [6.968, 0.435, 19.517], [8.252, 9.334, 19.391], [4.459, 0.37, 22.161], [8.346, 5.296, 15.998], [5.57, 9.12, 21.873], [8.883, 4.978, 17.93], [8.292, 5.621, 21.679], [2.745, 2.208, 13.362], [0.674, 0.37, 17.088], [1.147, 5.489, 15.583], [5.079, 5.731, 14.932], [3.655, 3.672, 11.587], [5.498, 0.335, 17.837], [4.511, 7.613, 16.089], [9.178, 9.282, 17.255], [7.272, 0.417, 16.256], [3.026, 7.878, 15.564], [0.267, 1.34, 10.275], [4.815, 3.738, 13.821], [9.82, 6.68, 16.16], [7.424, 3.266, 12.833], [7.788, 3.544, 14.941], [2.792, 9.278, 15.112], [7.058, 2.648, 17.667], [3.997, 2.866, 12.902], [9.569, 0.53, 15.296], [0.105, 1.709, 13.258]]}, "structure_after_r2SCAN": {"cell_angstrom": [10.5, 10.5, 29.0], "elements": "Si Si O O Si O Si O O O O O Si O O O Si O O O O Si O O Si O O O O O Si O O O O O O Si O O Si O O O Si O O O O O O Si O Si O O O Si O Si Si O Si Si Si Si Si O Si O Si O O O O Hf O Hf O O Hf O O Hf Hf Hf O Hf Hf O Hf O O O O O O O O Hf Hf O O O Hf Hf O Hf O O O O O Hf O O Hf Hf O O O Hf O O O O O Hf O O O Hf Hf O O O O Hf Hf Hf O O O O Ca Ca Ca O Ca O O O P O O O Ca O O O P O Ca", "tags": "1110110010101001010011110011100110001110111001110010000001111010000001102221222211111211211112222121222122122211211222111121112111222122112121211111111111111111111", "positions_angstrom": [[9.807, 7.738, 11.576], [9.94, 4.739, 11.52], [9.479, 7.62, 9.997], [8.092, 8.083, 7.775], [0.178, 2.671, 9.178], [8.428, 7.846, 12.376], [3.524, 4.917, 7.801], [3.116, 3.634, 6.856], [1.491, 9.595, 9.686], [4.098, 6.416, 5.309], [5.095, 1.758, 12.21], [0.769, 2.7, 5.88], [0.127, 10.19, 10.41], [2.774, 8.664, 6.279], [2.64, 6.227, 7.442], [7.797, 1.816, 9.612], [5.498, 5.743, 5.941], [0.049, 3.977, 10.168], [1.29, 6.825, 5.353], [4.812, 10.078, 5.873], [3.986, 8.24, 10.191], [4.346, 4.672, 10.68], [-0.002, 6.267, 11.806], [3.676, 0.165, 10.822], [6.309, 0.128, 6.067], [5.06, 5.32, 7.448], [6.817, 6.157, 13.715], [5.728, 8.131, 12.413], [3.438, 4.703, 9.37], [6.863, 2.955, 7.51], [2.055, 2.389, 6.836], [5.23, 1.817, 9.461], [4.33, 6.046, 11.551], [10.346, 6.828, 7.694], [1.585, 2.335, 8.394], [8.13, 5.674, 8.788], [5.643, 5.462, 16.207], [7.993, 0.671, 10.787], [6.464, 0.006, 10.868], [6.619, 6.899, 5.885], [7.85, 9.724, 15.615], [9.015, 10.102, 10.086], [6.394, 6.905, 10.245], [3.594, 10.123, 8.308], [2.75, 7.057, 6.048], [8.268, 4.944, 11.229], [5.957, 4.39, 10.362], [7.29, 8.626, 14.562], [6.418, 1.572, 5.308], [9.166, 7.465, 5.453], [8.416, 1.387, 12.141], [3.431, 10.082, 6.702], [10.021, 4.987, 5.943], [7.791, 7.989, 6.168], [2.642, 0.963, 6.338], [6.151, 4.342, 5.334], [6.517, 0.387, 7.652], [5.093, 7.444, 11.094], [0.134, 9.162, 11.724], [3.124, 9.583, 9.755], [5.103, 0.891, 10.812], [9.66, 3.036, 7.863], [7.193, 5.487, 10.109], [9.029, 7.041, 8.614], [10.364, 6.546, 6.083], [6.956, 3.012, 5.877], [6.589, 1.735, 8.538], [8.534, 3.008, 5.481], [9.867, 3.431, 6.288], [10.082, 3.872, 12.83], [7.091, 7.687, 13.281], [7.341, 9.453, 5.615], [5.253, 7.039, 23.244], [7.645, 8.788, 21.236], [2.445, 0.038, 23.191], [4.932, 3.806, 17.957], [4.924, 1.789, 21.433], [9.062, 0.035, 21.722], [5.252, 0.039, 23.244], [2.396, 8.79, 21.234], [-0.264, 7.172, 17.59], [5.78, 5.736, 18.681], [0.531, 8.976, 18.08], [2.477, 1.945, 19.071], [7.834, 2.064, 15.959], [6.397, 8.788, 22.821], [8.795, 0.017, 19.618], [7.418, 1.757, 19.161], [3.811, 7.039, 21.717], [1.255, 7.221, 16.151], [2.219, 8.682, 19.133], [8.802, 1.678, 17.653], [3.364, 5.203, 17.513], [4.924, 5.288, 21.432], [2.395, 1.79, 21.235], [0.003, 0.035, 23.247], [2.395, 5.292, 21.235], [6.308, 3.442, 19.477], [7.693, 3.539, 23.196], [7.543, 5.123, 19.172], [1.149, 5.286, 22.822], [5.252, 3.54, 23.246], [-0.326, 8.787, 21.434], [6.079, 8.308, 17.808], [6.398, 5.288, 22.822], [1.148, 1.786, 22.822], [9.976, 2.956, 15.729], [6.398, 1.787, 22.822], [0.003, 3.536, 23.25], [2.444, 3.538, 23.19], [8.909, 3.488, 19.592], [3.53, 7.022, 19.517], [7.645, 1.79, 21.238], [4.555, 7.039, 17.571], [3.403, 8.751, 17.608], [2.445, 7.039, 23.193], [9.061, 7.036, 21.722], [3.812, 3.539, 21.718], [3.132, 0.055, 19.545], [3.636, 3.667, 19.617], [1.011, 1.687, 17.775], [2.1, 5.261, 19.097], [-0.327, 5.286, 21.435], [1.106, 3.542, 19.391], [0.434, 5.15, 17.515], [8.589, 7.041, 19.138], [-0.328, 1.787, 21.437], [-0.3, 3.282, 17.898], [2.2, 6.258, 14.113], [0.962, 6.914, 19.256], [0.005, 7.036, 23.247], [1.15, 8.785, 22.821], [9.061, 3.536, 21.723], [3.809, 2.125, 17.608], [7.694, 7.039, 23.196], [7.694, 0.037, 23.194], [6.3, 0.131, 19.062], [7.559, 9.01, 18.987], [3.812, 0.04, 21.719], [7.526, 5.329, 15.629], [4.923, 8.789, 21.431], [8.185, 4.467, 17.344], [7.645, 5.29, 21.237], [2.678, 2.014, 13.279], [-0.131, 0.103, 16.93], [0.432, 5.141, 15.12], [4.454, 5.751, 14.259], [3.585, 3.528, 11.52], [4.818, 0.019, 17.387], [3.77, 7.404, 15.554], [8.514, 9.095, 16.988], [6.664, 0.286, 15.888], [2.285, 7.543, 15.019], [0.213, 1.348, 10.213], [4.728, 3.569, 13.732], [9.133, 6.469, 15.833], [7.13, 3.289, 12.578], [7.529, 3.573, 14.645], [2.007, 8.845, 14.375], [6.355, 2.468, 17.187], [3.909, 2.687, 12.832], [8.978, 0.317, 15.042], [-0.163, 1.798, 13.71]]}, "run_times": ["melt and quench of 2 cells with the learned potential PET-MAD, 64 runs (163 atoms): 2,156 to 5,299 s each on 4 vCPUs (AMD EPYC, Intel Xeon).", "r²SCAN relaxation, 128 runs (163 atoms): 114 to 1,486 s each on 16 vCPUs (AMD EPYC, Intel Xeon).", "HSE06 single point, 4 runs (163 atoms): 415 to 686 s each on 16 vCPUs (AMD EPYC, Intel Xeon)."]}